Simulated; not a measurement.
{"formula": "CaThGa3", "space_group": "Cmcm", "property": "optical response and colour of a metal", "method": {"name": "r²SCAN", "program": "dft", "known_error": "In our tests on 21 metals, its reflectance near 633 nm missed the measured one by 4 percentage points in the median, but by 19 to 28 in copper, TiN and AuAl₂, and in an earlier test by 38 in VN."}, "notes": ["The spectrum is that of independent particles, without local fields or spin–orbit coupling. The free electrons' damping isn't calculated, but taken as 0.1 eV. The transitions between bands are smeared by 0.1 eV, and their lifetimes, which would smooth peaks and dips, are left out.", "A reflectance is a flat surface's at normal incidence, and the colour is that of its mirror reflection in daylight. They and ε are means over polarisations. The film is free-standing and has that mean ε, and the sunlight is AM1.5G. The sphere is far smaller than the wavelength, and a value for a range is a mean over photon energy.", "The lowest plasmon is taken as the first energy at which ε₁ rises through zero with an ε₂ under 2, or under 5 if that zero is sharp. The strongest peak of energy loss can lie far higher. Over 8 eV ε₁ often grazes zero, so the plasmon can be many eV wide, and another zero could have counted. Its energy hasn't been tested against measurement."], "structure": {"cell": {"a": 4.309, "b": 26.084, "c": 4.212}, "sites": [["Ca", "4c", 0, 0.2034, 0.25], ["Th", "4c", 0, 0.9289, 0.25], ["Ga", "4c", 0, 0.3293, 0.25], ["Ga", "4c", 0, 0.5239, 0.25], ["Ga", "4c", 0, 0.6181, 0.25]], "relaxed_in": "r²SCAN", "starting_structure": "a calculated one from the Alexandria database"}, "values": {"unscreened_plasma_energy_of_free_electrons_eV": 2.65, "least_unscreened_plasma_energy_over_polarisations_eV": 1.36, "polarisation_of_plasmon_and_onset": "along a", "lowest_plasmon_eV": 13.63, "interband_onset_eV": null, "reflectance_percent": {"450 nm": 53, "550 nm": 53, "633 nm": 52, "650 nm": 52}, "permittivity_at_633_nm": {"ε1": 3.9, "ε2": 21}, "interband_ε2": {"0.5 eV": 21, "0.75 eV": 31, "1 eV": 29, "1.25 eV": 24, "1.5 eV": 27, "2 eV": 21, "3 eV": 11, "5 eV": 8.8}, "colour_CIELAB": {"L*": 78, "a*": -1, "b*": -1, "C*": 1}, "sunlight_absorbed_by_an_opaque_piece_percent": 46, "daylight_through_a_10_nm_film_percent": 21, "width_of_hyperbolic_range_eV": 0.01, "absorption_of_a_small_sphere_in_water_um2_per_um3": {"400 to 700 nm": 16, "700 to 1350 nm": 4.8}, "mean_interband_ε2_from_800_to_2500_nm": 27}, "ground_state": {"method": "r²SCAN", "program": "dft", "energy_above_hull_meV_per_atom": 0, "magnetic_order": "none"}, "notes_on_the_results": {"notes": ["The free electrons' plasma energy is 2.65 eV (3.3 along a, 1.4 along b and 2.9 along c). The plasmon is given for light polarised along a, where the crystal conducts best. That polarisation's ε₁ first rises through zero at 0.54 eV, but with an ε₂ of 28 that is too damped to count as a plasmon. The lowest zero that is sharp, or has little loss, is the plasmon at 13.63 eV.", "Up to 8 eV, the mean ε₂ of the transitions between bands has local peaks of 31 at 0.8 eV and 9.1 at 5.6 eV. For light polarised along a, the ε₂ of the transitions between bands is already over 1 at 0.3 eV, the lowest energy that is looked at, so no onset is given. A clear window, in which it stays under 1 just above the plasmon, is looked for only where the plasmon lies under 5 eV.", "At 633 nm, depending on the polarisation, it reflects 47% along a, 54% along b and 54% along c, a contrast of 7 points.", "The absorption of a small sphere of it in water has no strong, clear peak between 0.5 and 5 eV, but rises to 51 μm² per μm³ by 5 eV. The sphere's plasmon needs ε₁ near −3.5 and a small ε₂.", "From 3.27 eV to 5.53 eV, ε₁ is negative for one polarisation and positive for another, and that is the widest of several such stretches. But to count as hyperbolic it has to be larger in size than ε₂ in both, and no such range is 0.05 eV wide. Within that stretch it comes nearest at 4.32 eV, where ε is 1.6 + 7.3i along a, −0.48 + 8.6i along b and −1.5 + 6.5i along c."]}, "run_times": {"this_property": ["r²SCAN single point with independent-particle optics (10 atoms, 240 k-points, 163 bands, k·p interpolation between the k-points): 2.0 min on 4 vCPUs (AMD EPYC)."]}}